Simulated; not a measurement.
{"formula": "Sr3Al2Ge2", "space_group": "Immm", "property": "Seebeck coefficient against doping and temperature", "of": {"carriers": "electrons"}, "method": {"name": "Boltzmann equation at a constant relaxation time, on r²SCAN's bands with spin–orbit coupling", "program": "The DFT code and BoltzTraP2 26.3.1", "known_error": "In our tests on six undoped semimetals at 300 K, it had the wrong sign in four, and missed the measured coefficients by 9 to 177 μV/K. In later tests with the DFT code on ScAs and WSi₂, whose bands overlap by over 1 eV, it had the right signs, and missed their small coefficients by up to 7 μV/K. Our only test on a doped crystal whose bands overlap by over 0.1 eV in r²SCAN was Cu₃SbSe₄, which is really a semiconductor, and there it missed measured coefficients by up to 340 μV/K. Our checks add no k-points between the lines that a note describes, so a value can occasionally be off by several times what they show, above all where many bands cross near an edge, as in a supercell."}, "notes": ["Each mass is that of one parabolic band with as many electrons and the same conductivity or Seebeck coefficient. Those are of the electrons alone, and count the undoped crystal's own among them. The Seebeck mass is null where no such band was found.", "The values without an axis are for grains of all orientations side by side.", "While one sign of carrier conducts, the coefficient depends on how the relaxation time changes with energy, and not on its length. The second set of values has scattering in proportion to the density of states, which in doped crystals missed measurements by more, nearly always falling short, and sometimes had the wrong sign. Among undoped semimetals it had the measured sign in CoSi, NbP, NbAs, TaAs and ScAs, but on r²SCAN's bands not in Fe₂VAl.", "Doping only moves the Fermi level in the static crystal's bands, which is crude at 10²¹ per cm³. Phonon drag and polarons are left out, and whether the crystal can be so doped or so heated isn't calculated."], "caution": "Some of these results are doubtful; see the notes after them.", "values": {"net_doping_per_cm3": [1e+18, 1e+19, 1e+20, 1e+21], "seebeck_coefficient_microvolt_per_K": {"300 K": [-2, -2, -2, 0], "600 K": [-5, -5, -4, -2], "900 K": [-8, -8, -8, -6]}, "seebeck_coefficient_with_scattering_by_density_of_states_microvolt_per_K": {"300 K": [-15, -15, -14, 0], "600 K": [-12, -12, -12, -3], "900 K": [-7, -7, -7, -1]}, "seebeck_coefficient_by_axis_microvolt_per_K": {"a": {"300 K": [-9, -9, -8, -4], "600 K": [-17, -17, -16, -11], "900 K": [-24, -24, -24, -18]}, "b": {"300 K": [7, 7, 7, 7], "600 K": [12, 12, 12, 13], "900 K": [14, 14, 14, 15]}, "c": {"300 K": [-8, -8, -8, -7], "600 K": [-21, -21, -20, -20], "900 K": [-39, -39, -39, -49]}}, "conductivity_over_relaxation_time_1e18_per_ohm_m_s": {"300 K": [110, 110, 110, 110], "600 K": [110, 110, 110, 110], "900 K": [110, 110, 110, 110]}, "conductivity_over_relaxation_time_by_axis_1e18_per_ohm_m_s": {"a": {"300 K": [180, 180, 180, 200], "600 K": [180, 180, 180, 190], "900 K": [170, 170, 180, 190]}, "b": {"300 K": [140, 140, 140, 130], "600 K": [140, 140, 140, 130], "900 K": [140, 140, 140, 130]}, "c": {"300 K": [11, 11, 11, 12], "600 K": [10, 10, 11, 12], "900 K": [10, 10, 11, 12]}}, "undoped_seebeck_coefficient_microvolt_per_K": {"300 K": -2, "600 K": -5, "900 K": -8}, "undoped_seebeck_coefficient_with_scattering_by_density_of_states_microvolt_per_K": {"300 K": -15, "600 K": -12, "900 K": -7}, "undoped_seebeck_coefficient_by_axis_microvolt_per_K": {"a": {"300 K": -9, "600 K": -17, "900 K": -24}, "b": {"300 K": 7, "600 K": 12, "900 K": 14}, "c": {"300 K": -8, "600 K": -21, "900 K": -39}}, "undoped_conductivity_over_relaxation_time_1e18_per_ohm_m_s": {"300 K": 110, "600 K": 110, "900 K": 110}, "undoped_conductivity_over_relaxation_time_by_axis_1e18_per_ohm_m_s": {"a": {"300 K": 180, "600 K": 180, "900 K": 170}, "b": {"300 K": 140, "600 K": 140, "900 K": 140}, "c": {"300 K": 11, "600 K": 10, "900 K": 10}}, "undoped_carriers_of_each_sign_per_cm3": {"300 K": 2.1e+21, "600 K": 2.1e+21, "900 K": 2.1e+21}, "fermi_level_above_the_conduction_band_bottom_eV": {"300 K": [0.66, 0.66, 0.67, 0.77], "600 K": [0.66, 0.66, 0.67, 0.77], "900 K": [0.66, 0.66, 0.67, 0.77]}, "conductivity_mass_in_electron_masses": {"300 K": [1.2, 1.2, 1.2, 1.4], "600 K": [1.2, 1.2, 1.3, 1.4], "900 K": [1.3, 1.3, 1.3, 1.4]}, "seebeck_mass_in_electron_masses": {"300 K": [0.49, 0.49, 0.46, null], "600 K": [0.53, 0.53, 0.51, 0.37], "900 K": [0.57, 0.57, 0.56, 0.55]}, "highest_power_factor_over_relaxation_time_1e10_W_per_m_K2_s": {"300 K": 0.039, "600 K": 0.25, "900 K": 0.77}, "doping_at_that_power_factor_per_cm3": {"300 K": 1e+17, "600 K": 1e+17, "900 K": 1e+17}, "seebeck_coefficient_at_that_power_factor_microvolt_per_K": {"300 K": -2, "600 K": -5, "900 K": -8}, "overlap_of_these_bands_eV": 1.45}, "structure": {"cell": {"a": 4.234, "b": 4.87, "c": 19.234}, "sites": [["Sr", "2a", 0, 0, 0], ["Sr", "4j", 0.5, 0, 0.1844], ["Al", "4i", 0, 0, 0.4336], ["Ge", "4j", 0.5, 0, 0.3595]], "relaxed_in": "r²SCAN", "starting_structure": "a calculated one from the Materials Project"}, "ground_state": {"method": "r²SCAN", "program": "dft", "energy_above_hull_meV_per_atom": 0, "magnetic_order": "none"}, "notes_on_the_results": {"notes": ["The undoped crystal's own electrons and holes change the coefficient by 10 μV/K or more up to 10²¹ per cm³ at 300 K, up to 10²¹ at 600 K and up to 10²¹ at 900 K, and the second set's often at heavier doping and lower temperature too. Those values hang on the overlap, and on giving electrons and holes the same relaxation time. r²SCAN can close a real gap. HSE06 gives these bands no gap.", "The bands have an overlap of 1.45 eV, against an overlap of 1.34 eV without spin–orbit coupling. A narrow gap or an overlap can change much with the method, and these results with it.", "Within 0.3 eV of their bottom, the conduction bands have minima at the zone-boundary point k = (0.5, 0.5, 0.5) (2 valleys). Here k is in the reciprocal axes of the conventional cell. Valleys with a barrier of under 15 meV between them count as one. Where two bands cross, the interpolation can make the crossing look like a valley.", "The sums count the calculated bands' states within 1.2 eV of the band edges, with BoltzTraP2's limit on the Fermi function's argument (fd._FD_XMAX) set to 60. For the second set, our script finds the mean squared velocity at each energy in bins of 0.005 meV, on up to eight randomly shifted k-meshes.", "BoltzTraP2 interpolated the bands from 2,093 k-points that symmetry leaves distinct, and misses further points in and around the overlap by about 1 meV. The crystal's lattice planes lie up to 9.6 Å apart, so each k-point near a band edge was put on a line of 16 across the zone, at right angles to those planes. As a check, the sums were repeated with lines of half as many, and with a Fourier series that is smoother from one line to the next, and on a coarser mesh of the interpolated bands, each time with other random shifts. That changes the given tables of Seebeck coefficients and conductivities by 1% or less, with a coefficient's size taken as at least 86 μV/K and at most 500.", "If the real crystal has a gap, even HSE06 may leave it too narrow or closed, since the structure was relaxed without one, which can move the bonds that set it.", "The undoped values hang on the overlap, and the coefficient above all on the assumption that electrons and holes have the same relaxation time.", "The highest power factor is sought among the dopings of 10¹⁷ to 10²¹ per cm³ that give the coefficient the carriers' own sign, and leave the Fermi level within 0.5 eV of the overlap. At 300, 600 and 900 K it is still rising at one of those limits. At 300, 600 and 900 K its coefficient is under 100 μV/K in size, so the carriers' own conduction of heat would leave a poor thermoelectric."]}, "run_times": {"this_property": ["r²SCAN+SOC single point with band energies, 4 runs (7 atoms, 320 k-points): from 17 s (bands at 48 k-points) to 43 s (bands at 269 k-points) on 16 vCPUs (AMD EPYC), summing to 2.2 min.", "r²SCAN+SOC single point with band energies, 6 runs (7 atoms, 320 k-points): from 1.9 min (bands at 219 k-points) to 5.6 min (bands at 218 k-points) on 4 vCPUs (Intel Xeon), summing to 20 min.", "BoltzTraP2, band interpolation and Boltzmann transport, 2 runs (7 atoms, 11 bands, 2,093 irreducible k-points): 2.1 to 2.6 min each on 16 vCPUs.", "BoltzTraP2, band interpolation and Boltzmann transport, 2 runs (7 atoms, 11 bands): 84 s (2,093 irreducible k-points) and 2.2 min (1,662 irreducible k-points) on 4 vCPUs (AMD EPYC).", "BoltzTraP2, band interpolation and search for valleys (7 atoms, 11 bands, 789 irreducible k-points): 28 s on 4 vCPUs (Intel Xeon).", "Together these used 3.4 vCPU-hours."]}}